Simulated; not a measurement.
{"formula": "K3Cd2SbO6", "space_group": "C2/m", "property": "refractive index and optical absorption", "method": {"name": "r²SCAN by independent particles, moved to HSE06's gap, without excitons, local fields, phonons or spin–orbit coupling", "program": "dft", "known_error": "In our tests on 54 crystals with direct gaps over 1.2 eV, it missed the refractive index measured below the gap by 3% on average, while Abbe numbers were about a quarter too high, and absorption near the edge was often only half the measured."}, "notes": ["If p, d or f levels of Sb form a band edge, spin–orbit coupling mixes them, which can brighten a weak or forbidden transition, though not one that parity forbids, and can shrink the spread between polarisations.", "The onsets share the error of HSE06's gap. In our tests on 31 oxides and halides of Zn, Cd, Ga, In, Ge, Sn or Sb, HSE06's gap was nearly always narrower than the measured one, by 0.55 eV on average.", "The remaining notes are on the crystal's structure and ground state.", "The gap of an oxide of Zn, Cd, In or tetravalent Sn in r²SCAN is often half the real one."], "values": {"refractive_index_at_long_wavelengths": 1.86, "electronic_permittivity": 3.44, "refractive_index_at_589_nm": 1.89, "refractive_index_at_589_nm_by_polarisation": {"perpendicular to the ab plane": 1.84, "along b": 1.92, "along a": 1.92}, "birefringence_at_long_wavelengths": 0.067, "birefringence_at_589_nm": 0.075, "abbe_number": 31, "onset_of_direct_absorption_at_1_per_μm_eV": 4.15, "onset_above_band_gap_eV": 0.82, "onset_of_direct_absorption_at_10_per_μm_eV": 4.7, "direct_absorption_at_589_nm_per_μm": 0, "efficiency_of_an_ideal_solar_cell_0.5_μm_thick_by_direct_absorption_percent": 0.3}, "structure": {"cell": {"a": 5.797, "b": 10.029, "c": 6.353, "beta": 107.64}, "sites": [["K", "2a", 0, 0, 0], ["K", "4g", 0, 0.324, 0], ["Cd", "4h", 0, 0.1659, 0.5], ["Sb", "2d", 0, 0.5, 0.5], ["O", "4i", 0.2735, 0, 0.6895], ["O", "8j", 0.2084, 0.3542, 0.6859]], "relaxed_in": "r²SCAN", "starting_structure": "a calculated one from the Alexandria database"}, "ground_state": {"method": "r²SCAN", "program": "dft", "energy_above_hull_meV_per_atom": 0, "magnetic_order": "none"}, "notes_on_the_results": {"notes": ["Every transition is moved up by 0.97 eV, which makes the least direct gap 3.50 eV, as in HSE06. The band gap in HSE06 is 3.33 eV, and without phonons nothing is absorbed between the two.", "The transition across r²SCAN's least direct gap, at Γ, is forbidden or nearly so: its Kane energy 2|p|²/m is under 0.01 eV. The first transition at that point whose mean Kane energy is 1 eV or more lies 0.70 eV higher.", "Direct absorption that is under 1 per μm, but can still matter in a thick piece, begins at the least direct gap of 3.50 eV.", "Some polarisation reaches 1 per μm at 3.88 eV, and at 4.21 eV all of them do, a spread of 0.33 eV. The first polarisation lies along a and the last along c, 72° apart.", "Up to 11 eV, the mean ε₂, smoothed by 0.1 eV, has peaks of 3.8 at 8.6 eV and 3.4 at 10.3 eV."]}, "run_times": {"this_property": ["HSE06 single point with band energies (12 atoms, 63 k-points, bands at 8 k-points): 21 s on 16 vCPUs (AMD EPYC).", "r²SCAN single point with independent-particle optics (12 atoms, 100 k-points, 97 bands, k·p interpolation between the k-points): 68 s on 4 vCPUs (Intel Xeon).", "r²SCAN single point with independent-particle optics (12 atoms, 100 k-points, 1 k-point for the optics, 20 empty bands): 14 s on 4 vCPUs (AMD EPYC).", "Together these used 11 vCPU-minutes."]}}